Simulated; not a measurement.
{"formula": "LaTaO4", "space_group": "P2/c", "property": "Bader charges", "method": {"name": "r²SCAN, with Bader's analysis of the density", "program": "our DFT code", "known_error": "In our tests on over 100 crystals, our DFT code's and VASP's mean charges of an element differed by 0.01 e in the median, and by about 0.3 e at most, in perchlorates, where our DFT code's match a calculation with all the electrons."}, "notes": ["Sites are numbered by element in the order of the structure's list, and are given only where an element's atoms differ by 0.05 e or more.", "A Bader charge is not an oxidation state: in a salt it's usually smaller, and in an alloy it also counts how the atoms share the space.", "Our own script averages the atoms' charges, and gives any maximum of the density on a bond between two like atoms of a non-metal or metalloid to those atoms.", "The values leave out spin–orbit coupling.", "The remaining notes are on the crystal's structure and ground state.", "In a wide-gap oxide of Ti, V, Nb, Ta, Mo or W, the gap in r²SCAN is typically 0 to 15% below the measured edge of absorption, by our tests."], "values": {"mean_charges_e": {"La": 2.23, "Ta": 2.95, "O": -1.3}, "charges_of_unlike_sites_e": {"O1": -1.25, "O2": -1.34}, "mean_basin_volumes_Å3": {"La": 17.6, "Ta": 9.7, "O": 13.9}}, "structure": {"cell": {"a": 5.32, "b": 5.721, "c": 5.48, "beta": 96.62}, "sites": [["La", "2e", 0, 0.2339, 0.25], ["Ta", "2f", 0.5, 0.6817, 0.25], ["O", "4g", 0.2599, 0.102, 0.6156], ["O", "4g", 0.28, 0.4375, 0.9941]], "relaxed_in": "r²SCAN", "starting_structure": "a calculated one from the Alexandria database"}, "ground_state": {"method": "r²SCAN", "program": "our DFT code", "energy_above_hull_meV_per_atom": 0, "magnetic_order": "none"}, "run_times": {"this_property": ["Our DFT code, r²SCAN single point with Bader charges (12 atoms, 224 k-points): 15 s on 4 vCPUs (AMD EPYC)."]}}